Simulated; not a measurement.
{"formula": "Ti2CrCoIr2Ga2", "space_group": "P-4m2", "property": "Mössbauer parameters", "of": {"nucleus": "193Ir"}, "method": {"name": "r²SCAN", "program": "dft", "known_error": "These runs use the DFT code's usual PAW data, as the ground state did."}, "notes": ["The hyperfine field rests on the calculated magnetic order, leaves out its orbital and dipolar parts, which can be as large, and isn't given as a value. It has hardly been tested at this nucleus, and may be several times off.", "Spin–orbit coupling is left out, which can move the gradients at and beside Ir. In our tests it moved some heavy elements' by next to nothing, and Bi's in Bi₂Se₃ by over half.", "The gradients are those of the magnetic state, whose order, uneven filling of the orbitals or slight distortion can give a site a gradient or an asymmetry that the structure's symmetry forbids.", "The remaining notes are on the crystal's structure and ground state.", "r²SCAN can give a metal moments that are too large, or that the real one lacks, and can choose the wrong order."], "values": {"sites": {"Ir1": {"isomer_shift_mm_per_s": 0.41, "quadrupole_splitting_mm_per_s": -0.09, "Vzz_1e21_V_per_m2": -0.56, "asymmetry": 0, "Vzz_axis": "along c", "contact_hyperfine_field_T": null}, "Ir2": {"isomer_shift_mm_per_s": 0.78, "quadrupole_splitting_mm_per_s": 0.7, "Vzz_1e21_V_per_m2": 4.51, "asymmetry": 0, "Vzz_axis": "along c", "contact_hyperfine_field_T": null}}, "mean_isomer_shift_mm_per_s": 0.6}, "structure": {"cell": {"a": 4.265, "c": 6.093}, "sites": [["Ti", "2g", 0, 0.5, 0.258], ["Cr", "1a", 0, 0, 0], ["Co", "1c", 0.5, 0.5, 0.5], ["Ir", "1b", 0.5, 0.5, 0], ["Ir", "1d", 0, 0, 0.5], ["Ga", "2g", 0, 0.5, 0.7418]], "relaxed_in": "r²SCAN", "starting_structure": "a calculated one from the Open Quantum Materials Database"}, "ground_state": {"method": "r²SCAN", "program": "dft", "energy_above_hull_meV_per_atom": 0, "magnetic_order": "ferrimagnetic"}, "notes_on_the_results": {"notes": ["The parameters are for atoms at rest. Velocities are for the γ ray of 73 keV. The splitting has the sign of eQVzz, for the ground level's tabulated quadrupole moment Q of +751 mb (Stone, IAEA, INDC(NDS)-0833, 2021). A site's number counts its element's sites in the structure's order.", "At Ir1 the calculation gives a contact hyperfine field of −79.3 T, counted as positive along the crystal's net spin moment.", "At Ir2 the calculation gives a contact hyperfine field of −64.5 T, counted as positive along the crystal's net spin moment.", "By Löwdin's projections in the DFT code, Ir1's d orbitals hold 8.03 electrons, and dxy + dx²−y² − (dxz + dyz)/2 − dz² is −0.03, with z along the axis of Vzz; Ir2's d orbitals hold 8.02 electrons, and dxy + dx²−y² − (dxz + dyz)/2 − dz² is +0.05, with z along the axis of Vzz. These counts move charge from anions to cations, so they compare only between sites with like neighbours, and to about 0.03 electron. A positive imbalance makes Vzz more positive, but uneven p orbitals, which aren't counted, often outweigh it.", "The isomer shift is against Ir metal, from the density at the nucleus by a straight line that is fitted to the measured shifts of 7 sites. So few sites make the known error itself unsure, and five of them are complex ions, which we calculated in salts of our own choice."]}, "run_times": {"this_property": ["r²SCAN single point with electric field gradients (8 atoms, 3,528 k-points, spin-polarised): 2.0 min on 16 vCPUs (Intel Xeon).", "r²SCAN single point with electric field gradients on a coarser k-mesh as a check (8 atoms, 1,694 k-points, spin-polarised): 1.9 min on 4 vCPUs (Intel Xeon).", "r²SCAN single point (8 atoms, 768 k-points, spin-polarised): 1.8 min on 4 vCPUs (AMD EPYC).", "Together these used 47 vCPU-minutes."]}}